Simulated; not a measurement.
{"formula": "Tl2TiBr2F4", "space_group": "I4/mmm", "property": "effective masses", "method": {"name": "r²SCAN without spin–orbit coupling or phonons, as the bare bands' conductivity masses, averaged over each edge's carriers at 300 K", "program": "The DFT code and BoltzTraP2 26.3.1"}, "notes": ["A carrier's mass is the harmonic mean over directions.", "The distance to the next band is the least at one k-point, among the states within 0.1 eV of the edge.", "Spin–orbit coupling on its heavy atoms can change the masses markedly.", "Coordinates of k are in the reciprocal axes of the conventional cell.", "The remaining notes are on the crystal's structure and ground state.", "The gap of a halide in r²SCAN is typically 25 to 35% too narrow, by our tests."], "caution": "Some of these results are doubtful; see the notes after them.", "structure": {"cell": {"a": 6.704, "c": 8.919}, "sites": [["Tl", "4d", 0, 0.5, 0.25], ["Ti", "2a", 0, 0, 0], ["Br", "4e", 0, 0, 0.2881], ["F", "8h", 0.1949, 0.1949, 0]], "relaxed_in": "r²SCAN", "starting_structure": "a calculated one from the Alexandria database"}, "values": {"electron_mass_mₑ": 10, "electron_masses_by_direction_mₑ": {"in the ab plane": 12, "along c": 8.1}, "electron_density_of_states_mass_mₑ": 15, "effective_density_of_conduction_states_at_300_K_per_cm3": 1.4e+21, "conduction_bottom_at": "Γ", "distance_to_the_next_conduction_band_eV": 0.0, "hole_mass_mₑ": 0.73, "hole_masses_by_direction_mₑ": {"in the ab plane": 0.5, "along c": 7.9}, "hole_density_of_states_mass_mₑ": 1.9, "effective_density_of_valence_states_at_300_K_per_cm3": 6.5e+19, "valence_top_at": "zone-boundary point k = (0.5, 0.5, 0)", "distance_to_the_next_valence_band_eV": 0.0}, "ground_state": {"method": "r²SCAN", "program": "dft", "energy_above_hull_meV_per_atom": 59, "magnetic_order": "none"}, "notes_on_the_results": {"notes": ["Two bands meet at the conduction bottom, to within 5 meV."], "on_the_method": {"known_error": "We have no test on bands as narrow as its electrons', whose masses depend strongly on the functional, and whose real carriers often hop as small polarons, while in our tests the holes' masses of nine semiconductors were 13% off HSE06's."}}, "run_times": {"this_property": ["r²SCAN single point with band energies (9 atoms, 75 k-points, bands at 40 k-points): 8 s on 4 vCPUs (Intel Xeon).", "r²SCAN single point with band energies, 4 runs (9 atoms, 75 k-points): from 8 s (bands at 193 k-points) to 12 s (bands at 320 k-points) on 16 vCPUs (Intel Xeon), summing to 40 s.", "BoltzTraP2, band interpolation and Boltzmann transport (9 atoms, 5 bands, 355 irreducible k-points): 6 s on 4 vCPUs (AMD EPYC).", "Together these used 12 vCPU-minutes."]}}